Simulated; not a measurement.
{"title": "Neutral ligand's displacement, on α-cristobalite SiO₂(101) with 4.9 single silanols per nm²: a surface O displaces CO from Fe(CO)₅", "sort": "neutral ligand's displacement", "process": "Steps of this sort occur in a precursor's half-cycle of atomic layer deposition. These molecules and this surface are one of many combinations that were calculated for comparison, and need not be a working process.", "equation": "Fe(CO)₅ → Fe(CO)₄* + CO", "notation": "A star marks what is bound to the surface. CO is carbonyl.", "surface": "α-cristobalite SiO₂(101) with 4.9 single silanols per nm²", "molecules": ["Fe(CO)₅, pentacarbonyliron", "CO, carbon monoxide"], "series": [{"series": "on several surfaces: a surface X displaces CO from Fe(CO)₅", "what_changes": "the surface", "here": "α-cristobalite SiO₂(101) with 4.9 single silanols per nm²"}], "method": {"slab": "The slab was cut from the bulk crystal, with two sheets of tetrahedra. Its lowest layers are held at the bulk's places, and their cut bonds are capped with H. Its top was annealed with the learned potential PET-MAD-S 1.6, and r²SCAN+rVV10 then chose among several forms. The cell has r²SCAN+rVV10's own lattice constants. For this record DFT relaxed all but the 40 held atoms of the slab's 112 (Si₃₂H₁₆O₆₄), in a periodic cell of 12.86 by 12.86 Å at 99° (1.63 nm²) that is 27.5 Å high.", "dft": "Plane-wave PAW DFT in our DFT code, with a cutoff of 540 eV (around which the plane waves fade out), the Γ point alone, Gaussian smearing of 0.01 eV and a dipole correction. Each gas is one molecule in a box, at the same cutoff. Structures were converged on r²SCAN+rVV10's own forces, to 0.03 eV/Å unless a doubt says otherwise, by our optimiser, in which a learned potential only chooses the next point. Each energy is then a single point with a search for lower electronic states, magnetic ones included. The values in HSE06-D3(BJ), rev-vdW-DF2, RPBE and ωB97M-V are such single points on r²SCAN+rVV10's structures, and not those methods' own minima or saddles. RPBE has no dispersion term, so can put a state that dispersion binds, as it does a large adsorbed molecule, far too high.", "search": "Paths were searched with the potential PET-MAD (PET-MAD-S 1.6, learned from r²SCAN without spin), with D3(BJ) added. From 12 choices of reacting atoms it relaxed 224 poses with the bonds half made, tried to climb from 32 of them to saddles, and drove the bonds from 20 other starts, and found 40 paths, repeats included. The choices were of these sorts: at an OH bonded to one Si; at an O atom bonded to two Si. A second learned potential made 171 further searches for saddles and relaxed 200 poses of the adsorbed gas. 7 of the lowest paths were then tried in DFT. The record gives one that runs downhill from the gas if there is one, and otherwise the lowest, preferring those without side reactions. Each saddle has a negative curvature in DFT, and was followed down on both sides. A lower path, or another reaction altogether, may exist. Any barrier between the gas and the path's start wasn't searched for in DFT.", "zero_point_terms": "They are harmonic, from the vibrations of 14 atoms at and around the reacting bonds, with all the others held. Each is for r²SCAN+rVV10's own states, and needn't suit a method whose value is between others.", "warnings": "The optimiser's points go through the program's interface for dynamics, which can warn of a trajectory's energy whenever the search jumps to an unrelated structure. A real change of electronic state at a given structure shows against its single point, and is then listed as a doubt."}, "known_errors": ["This sort of step hasn't been checked against measurements. Where 17 of our saddles' energies from the gas were set against experiments, mostly for small molecules on silicon and metals, r²SCAN+rVV10 was off by 0.38 eV on average (70% of their mean size), and too low in 16. On the same structures the error was 0.30 eV (55%) in rev-vdW-DF2, 0.28 eV (51%) in RPBE.", "In 97 random steps of this kind, searched with one potential, a second search with twice the tries found a path more than 0.1 eV lower, or one with no barrier, in 16, where barriers averaged 0.9 eV. Three slower ones hadn't ended, and neither search can find a mechanism that wasn't among its routes.", "On our structures, mostly of non-metals, VASP's single points repeated 133 of r²SCAN+rVV10's barriers to 0.008 eV on average (1% of their mean size), and 159 reaction energies to 0.012 eV (1%). A finer k-mesh moved such values by under 0.01 eV on average (under 1%), and by 0.17 eV at most.", "Energies are electronic ones, extrapolated to no smearing, with no zero-point, thermal or entropy terms and no spin–orbit coupling. They hold for this slab and coverage, and the slab's size wasn't varied for this case."], "reacting_bonds": {"site_and_mechanism": "at an OH bonded to one Si", "bonds_to_form": ["Fe113–O98"], "bonds_to_break": ["Fe113–C114"]}, "outcome": "One saddle was found on the path.", "values": [{"quantity": "barrier", "definition": "The energy of the saddle less that of the adsorbed complex. The path itself starts 0.06 eV above the latter, and no barrier between those two was calculated.", "eV": {"r²SCAN+rVV10": 1.65, "HSE06-D3(BJ)": 1.64, "rev-vdW-DF2": 1.57, "RPBE": 1.58, "ωB97M-V": 1.65}, "agreement": "The slab's 4 methods with dispersion span 0.08 eV, or 5% of r²SCAN+rVV10's value.", "zero_point_term_to_add_eV": {"r²SCAN+rVV10": -0.08}}, {"quantity": "saddle's energy from the gas", "definition": "The energy of the saddle less that of the reactants apart. It's negative where the saddle lies below the gas's level.", "eV": {"r²SCAN+rVV10": 1.12, "HSE06-D3(BJ)": 1.06, "rev-vdW-DF2": 1.15, "RPBE": 1.87, "ωB97M-V": 1.1}, "agreement": "The slab's 4 methods with dispersion agree on the sign, and span 0.09 eV, or 8% of r²SCAN+rVV10's value. RPBE, without dispersion, has the same sign as r²SCAN+rVV10.", "zero_point_term_to_add_eV": {"r²SCAN+rVV10": -0.06}}, {"quantity": "reverse barrier", "definition": "The energy of the saddle less that of the path's end.", "eV": {"r²SCAN+rVV10": 0.39, "HSE06-D3(BJ)": 0.48, "rev-vdW-DF2": 0.33, "RPBE": 0.14, "ωB97M-V": 0.59}, "agreement": "The slab's 4 methods with dispersion span 0.26 eV, or 67% of r²SCAN+rVV10's value.", "zero_point_term_to_add_eV": {"r²SCAN+rVV10": -0.03}}, {"quantity": "largest rise", "definition": "Each method's own largest rise from one state to a later one, between the reactants and the products, among the states that it calculated. In r²SCAN+rVV10 it's from the adsorbed complex to the saddle.", "eV": {"r²SCAN+rVV10": 1.65, "HSE06-D3(BJ)": 1.64, "rev-vdW-DF2": 1.57, "RPBE": 1.87, "ωB97M-V": 1.65}, "agreement": "The slab's 4 methods with dispersion span 0.08 eV, or 5% of r²SCAN+rVV10's value.", "zero_point_term_to_add_eV": {"r²SCAN+rVV10": -0.08}}, {"quantity": "adsorption energy", "definition": "The energy of the adsorbed complex less that of the reactants apart. It's negative where the gas binds, before it reacts. Only places near the reacting sites were searched.", "eV": {"r²SCAN+rVV10": -0.54, "HSE06-D3(BJ)": -0.58, "rev-vdW-DF2": -0.42, "RPBE": 0.29, "ωB97M-V": -0.55}, "agreement": "The slab's 4 methods with dispersion agree on the sign, and span 0.16 eV, or 30% of r²SCAN+rVV10's value. RPBE, without dispersion, has the opposite sign to r²SCAN+rVV10.", "zero_point_term_to_add_eV": {"r²SCAN+rVV10": 0.02}}, {"quantity": "reaction energy", "definition": "The energy of the products apart less that of the reactants apart. It's negative where the step releases energy. The surface after was relaxed from this path's end, and may not be in its lowest form.", "eV": {"r²SCAN+rVV10": 1.0, "HSE06-D3(BJ)": 0.85, "rev-vdW-DF2": 1.05, "RPBE": 1.62, "ωB97M-V": 0.72}, "agreement": "The slab's 4 methods with dispersion agree on the sign, and span 0.33 eV, or 33% of r²SCAN+rVV10's value. RPBE, without dispersion, has the same sign as r²SCAN+rVV10.", "zero_point_term_to_add_eV": {"r²SCAN+rVV10": -0.06}}, {"quantity": "reaction energy before anything leaves", "definition": "The energy of the path's end less that of the reactants apart.", "eV": {"r²SCAN+rVV10": 0.73, "HSE06-D3(BJ)": 0.58, "rev-vdW-DF2": 0.82, "RPBE": 1.73, "ωB97M-V": 0.51}, "agreement": "The slab's 4 methods with dispersion agree on the sign, and span 0.31 eV, or 42% of r²SCAN+rVV10's value. RPBE, without dispersion, has the same sign as r²SCAN+rVV10.", "zero_point_term_to_add_eV": {"r²SCAN+rVV10": -0.03}}, {"quantity": "desorption energy of what leaves", "definition": "The energy of the products apart less that of the path's end. It includes the surface's relaxation afterwards, and no barrier to it was searched for.", "eV": {"r²SCAN+rVV10": 0.27, "HSE06-D3(BJ)": 0.27, "rev-vdW-DF2": 0.23, "RPBE": -0.11, "ωB97M-V": 0.21}, "agreement": "The slab's 4 methods with dispersion agree on the sign, and span 0.06 eV, or 22% of r²SCAN+rVV10's value. RPBE, without dispersion, has the opposite sign to r²SCAN+rVV10.", "zero_point_term_to_add_eV": {"r²SCAN+rVV10": -0.04}}], "rate_constants": {"about": "log₁₀ of rates in s⁻¹ over one saddle at one site, by harmonic transition-state theory. Each takes its method's energies, and r²SCAN+rVV10's quantum vibrations of the atoms that the zero-point terms cover, with those under 50 cm⁻¹ raised to that. The spread is that of the methods with dispersion. It isn't the whole error, since tunnelling, other paths, anharmonic motion and the other atoms' entropy are left out. None is given where a barrier is too low for the theory, or from a molecule that the method binds by under 3kT. They haven't been checked against measurements, and aren't rates of growth or etching.", "tables": [{"of": "From the gas over the saddle. It's for a free site and an ideal gas at 1 Torr, and holds while adsorbed molecules mostly desorb again. None is given where they would mostly fill the site.", "rates": [{"celsius": 100, "log10_per_second": {"r²SCAN+rVV10": -13.9, "HSE06-D3(BJ)": -13.1, "rev-vdW-DF2": -14.4, "RPBE": -24.1, "ωB97M-V": -13.6}, "spread_in_decades": 1.3}, {"celsius": 200, "log10_per_second": {"r²SCAN+rVV10": -10.6, "HSE06-D3(BJ)": -10.0, "rev-vdW-DF2": -11.0, "RPBE": -18.6, "ωB97M-V": -10.4}, "spread_in_decades": 1.0}, {"celsius": 300, "log10_per_second": {"r²SCAN+rVV10": -8.4, "HSE06-D3(BJ)": -8.0, "rev-vdW-DF2": -8.8, "RPBE": -15.1, "ωB97M-V": -8.3}, "spread_in_decades": 0.8}, {"celsius": 400, "log10_per_second": {"r²SCAN+rVV10": -6.9, "HSE06-D3(BJ)": -6.5, "rev-vdW-DF2": -7.2, "RPBE": -12.5, "ωB97M-V": -6.8}, "spread_in_decades": 0.7}]}, {"of": "From the adsorbed complex over the saddle. The molecule can desorb instead, so this doesn't rank gases by how readily they react.", "rates": [{"celsius": 100, "log10_per_second": {"r²SCAN+rVV10": -8.4, "HSE06-D3(BJ)": -8.2, "rev-vdW-DF2": -7.2, "RPBE": null, "ωB97M-V": -8.2}, "spread_in_decades": 1.2}, {"celsius": 200, "log10_per_second": {"r²SCAN+rVV10": -3.8, "HSE06-D3(BJ)": -3.6, "rev-vdW-DF2": -2.9, "RPBE": null, "ωB97M-V": -3.7}, "spread_in_decades": 0.9}, {"celsius": 300, "log10_per_second": {"r²SCAN+rVV10": -0.8, "HSE06-D3(BJ)": -0.6, "rev-vdW-DF2": 0.0, "RPBE": null, "ωB97M-V": -0.7}, "spread_in_decades": 0.8}, {"celsius": 400, "log10_per_second": {"r²SCAN+rVV10": 1.3, "HSE06-D3(BJ)": 1.5, "rev-vdW-DF2": 2.0, "RPBE": null, "ωB97M-V": 1.4}, "spread_in_decades": 0.7}]}, {"of": "Backwards from the path's end over the saddle. The molecule can desorb instead, so this doesn't rank gases by how readily they react.", "rates": [{"celsius": 100, "log10_per_second": {"r²SCAN+rVV10": 7.8, "HSE06-D3(BJ)": 6.5, "rev-vdW-DF2": 8.5, "RPBE": null, "ωB97M-V": 5.0}, "spread_in_decades": 3.5}, {"celsius": 200, "log10_per_second": {"r²SCAN+rVV10": 8.8, "HSE06-D3(BJ)": 7.9, "rev-vdW-DF2": 9.4, "RPBE": null, "ωB97M-V": 6.7}, "spread_in_decades": 2.7}, {"celsius": 300, "log10_per_second": {"r²SCAN+rVV10": 9.5, "HSE06-D3(BJ)": 8.7, "rev-vdW-DF2": 10.0, "RPBE": null, "ωB97M-V": 7.8}, "spread_in_decades": 2.2}, {"celsius": 400, "log10_per_second": {"r²SCAN+rVV10": 10.0, "HSE06-D3(BJ)": 9.3, "rev-vdW-DF2": 10.5, "RPBE": null, "ωB97M-V": null}}]}]}, "notes": ["A separate search over sites and conformers found no product of this equation alone that lies more than 0.05 eV below this path's."], "states": {"about": "All of these are r²SCAN+rVV10's, unless a key names another method. An atom's number is its place in the cell, and a bonded neighbour is any atom within about 1.3 times the sum of the covalent radii, which at a saddle can be a mere contact. Energies count from the surface before the step, with any arriving gas far away. An imaginary wavenumber is from DFT's curvature along a direction that the optimiser's model gave, so its size is a lower limit. Stiff vibrations are the harmonic ones above 1300 cm⁻¹, of the atoms around the reacting bonds alone. A slab's gap and edges are those of the whole thin slab at its k-points, surface states and underside included, so they aren't the material's own. Where a molecule has no bound empty level, its LUMO is a state of its box. The dipole is the whole cell's, and is positive where its positive end is on top.", "in_order": [{"state": "the surface before the step", "is": "a minimum", "stiff_vibrations_per_cm": [3731], "bonded_neighbours_Å": {"O98": "H102 0.97, Si74 1.63"}, "bader_charges_e": {"O98": -1.46}, "gap_eV": {"r²SCAN+rVV10": 6.72, "HSE06-D3(BJ)": 7.77}, "band_edges_from_the_vacuum_eV": {"r²SCAN+rVV10": {"highest_filled": -8.31, "lowest_empty": -1.59}, "HSE06-D3(BJ)": {"highest_filled": -9.17, "lowest_empty": -1.4}}, "dipole_e_Å": -0.08}, {"state": "the arriving gas", "is": "a molecule of FeC₅O₅", "lengths_Å": {"Fe113–C114": 1.79}, "stiff_vibrations_per_cm": [2057, 2057, 2078, 2081, 2165], "bonded_neighbours_Å": {"Fe113": "C116 1.79, C122 1.79, C120 1.79, C114 1.79, C118 1.79", "C114": "O115 1.14, Fe113 1.79"}, "bader_charges_e": {"Fe113": 0.83, "C114": 1.04}, "homo_lumo_gap_eV": {"r²SCAN+rVV10": 4.36, "HSE06-D3(BJ)": 5.42}}, {"state": "the adsorbed complex", "is": "a minimum off the path, the lowest that was found with the gas whole, which may lie at another site", "energy_eV": -0.54, "lengths_Å": {"Fe113–C114": 1.79, "O115–H101": 2.47, "O115–H111": 2.62}, "stiff_vibrations_per_cm": [2044, 2058, 2066, 2078, 2161, 3715], "bonded_neighbours_Å": {"H101": "O97 0.97", "H111": "O107 0.96", "Fe113": "C116 1.78, C120 1.79, C114 1.79, C122 1.79, C118 1.79", "C114": "O115 1.14, Fe113 1.79", "O115": "C114 1.14"}, "bader_charges_e": {"H101": 0.63, "H111": 0.62, "Fe113": 0.84, "C114": 1.03, "O115": -1.19, "sum over the atoms from the gas": -0.01}, "gap_eV": {"r²SCAN+rVV10": 4.26, "HSE06-D3(BJ)": 5.31}, "dipole_e_Å": -0.1}, {"state": "the path's start", "is": "a minimum", "energy_eV": -0.48, "lengths_Å": {"Fe113–O98": 3.64, "Fe113–C114": 1.79}}, {"state": "the saddle", "is": "a saddle", "energy_eV": 1.12, "lengths_Å": {"Fe113–O98": 2.38, "Fe113–C114": 2.4}, "angles_deg": {"C114–Fe113–O98": 70}, "imaginary_wavenumber_per_cm": 189, "stiff_vibrations_per_cm": [1996, 2029, 2033, 2061, 2136, 3617], "bonded_neighbours_Å": {"O98": "H102 0.97, Si74 1.64", "Fe113": "C122 1.74, C118 1.77, C116 1.79, C120 1.81, C114 2.40", "C114": "O115 1.14, Fe113 2.40"}, "bader_charges_e": {"O98": -1.45, "Fe113": 0.92, "C114": 1.05}, "gap_eV": {"r²SCAN+rVV10": 1.61, "HSE06-D3(BJ)": 2.65}, "dipole_e_Å": -0.12}, {"state": "the path's end", "is": "a minimum", "energy_eV": 0.73, "lengths_Å": {"Fe113–O98": 2.11, "Fe113–C114": 3.61}, "stiff_vibrations_per_cm": [1973, 2010, 2036, 2117, 2203, 3339], "bonded_neighbours_Å": {"O98": "H102 0.98, Si74 1.64, Fe113 2.11", "Fe113": "C118 1.74, C122 1.76, C116 1.78, C120 1.80, O98 2.11", "C114": "O115 1.12"}, "bader_charges_e": {"O98": -1.46, "Fe113": 0.89, "C114": 1.2}, "gap_eV": {"r²SCAN+rVV10": 2.52, "HSE06-D3(BJ)": 3.75}, "dipole_e_Å": -0.19}, {"state": "the surface after the step", "is": "a minimum", "lengths_Å": {"Fe113–O98": 2.13}, "stiff_vibrations_per_cm": [1971, 2012, 2038, 2121, 3661], "bonded_neighbours_Å": {"O98": "H102 0.97, Si74 1.65, Fe113 2.13", "Fe113": "C118 1.74, C122 1.76, C116 1.78, C120 1.80, O98 2.13"}, "bader_charges_e": {"O98": -1.43, "Fe113": 0.88}, "gap_eV": {"r²SCAN+rVV10": 2.45, "HSE06-D3(BJ)": 3.69}, "band_edges_from_the_vacuum_eV": {"r²SCAN+rVV10": {"highest_filled": -5.57, "lowest_empty": -3.12}, "HSE06-D3(BJ)": {"highest_filled": -6.19, "lowest_empty": -2.5}}, "dipole_e_Å": -0.23}, {"state": "the leaving gas", "is": "a molecule of CO", "stiff_vibrations_per_cm": [2195], "bonded_neighbours_Å": {"C114": "O115 1.13"}, "bader_charges_e": {"C114": 1.21}, "homo_lumo_gap_eV": {"r²SCAN+rVV10": 7.82, "HSE06-D3(BJ)": 9.19}}]}, "structures": {"about": "Positions in Å of the reacting groups and the atoms that hold them, with the vacuum along +z. The slab is periodic in its plane, so two bonded atoms may be printed a cell apart. The minima and saddles are r²SCAN+rVV10's.", "the path's start": "Si74 1.23 10.68 12.39; O98 1.55 11.32 13.85; H102 2.48 11.34 14.10; Fe113 -0.14 9.55 16.56; C114 1.05 10.78 17.07; O115 1.81 11.58 17.37; C116 -1.02 10.86 15.74; O117 -1.56 11.75 15.25; C118 -1.31 8.34 15.96; O119 -2.07 7.56 15.58; C120 1.21 8.69 15.76; O121 2.11 8.18 15.28; C122 -0.54 9.14 18.25; O123 -0.80 8.88 19.33", "the saddle": "Si74 1.19 10.60 12.34; O98 1.22 11.22 13.85; H102 1.95 11.78 14.16; Fe113 0.47 10.39 15.95; C114 2.09 12.12 16.27; O115 2.47 12.70 17.18; C116 -0.78 11.67 15.89; O117 -1.57 12.50 15.84; C118 -0.64 9.19 15.24; O119 -1.42 8.37 15.05; C120 1.83 9.19 15.95; O121 2.68 8.44 15.93; C122 0.40 10.34 17.69; O123 0.26 10.23 18.82", "the path's end": "Si74 1.18 10.57 12.37; O98 1.16 11.14 13.91; H102 1.83 11.76 14.29; Fe113 0.25 10.15 15.53; C114 2.77 12.73 15.60; O115 3.30 13.34 16.38; C116 -1.03 11.38 15.57; O117 -1.86 12.18 15.61; C118 -0.95 8.91 15.30; O119 -1.76 8.08 15.29; C120 1.54 8.88 15.52; O121 2.34 8.07 15.54; C122 0.75 10.63 17.15; O123 0.99 10.86 18.25"}, "run_times": ["search for the step's paths with the learned potential PET-MAD and D3(BJ) (123 atoms): 4,111 s on 16 vCPUs (AMD EPYC).", "first guesses at the step's saddles with the learned potential PET-MAD and D3(BJ) (123 atoms): 368 s on 16 vCPUs (AMD EPYC).", "searches for saddles and their ends with a learned potential, and not DFT, 3 runs (123 atoms): 39 to 210 s each on one shared H100.", "turning groups about their bonds, with no energies: 4 s on 4 vCPUs (AMD EPYC).", "relaxations with a learned potential, and not DFT, 2 runs (121 to 123 atoms): 31 to 49 s each on one shared H100.", "checks of the proposed structures with the learned potential PET-MAD and D3(BJ), 2 runs (123 atoms): 40 to 209 s each on 8 vCPUs (AMD EPYC, Intel Xeon).", "r²SCAN+rVV10 relaxation in our DFT code, with the learned potential PET-MAD choosing the steps, 10 runs (112 to 123 atoms): 40 to 216 s each on 16 vCPUs (AMD EPYC, Intel Xeon).", "r²SCAN+rVV10 single point in our DFT code, with a search for lower electronic states, 13 runs (112 to 123 atoms): 43 to 298 s each on 16 vCPUs (AMD EPYC, AMD EPYC 9755, Intel Xeon, Intel Xeon 6975P-C).", "r²SCAN+rVV10 relaxation of a molecule in our DFT code, with the learned potential PET-MAD choosing the steps, 3 runs (2 to 11 atoms): 16 to 405 s each on 8 vCPUs (AMD EPYC, Intel Xeon).", "r²SCAN+rVV10 single point of a molecule in our DFT code, with a search for lower electronic states, 2 runs (2 to 11 atoms): 16 to 88 s each on 8 vCPUs (AMD EPYC, AMD EPYC 9755).", "r²SCAN+rVV10 search for saddles and their ends in our DFT code, with the learned potential PET-MAD choosing the steps (123 atoms): 5,227 s on 16 vCPUs (Intel Xeon).", "search for the lowest product with the learned potential PET-MAD and D3(BJ) (123 atoms): 592 s on 16 vCPUs (AMD EPYC).", "rev-vdW-DF2 single point of a molecule in our DFT code, with a search for lower electronic states, 2 runs (2 to 11 atoms): 12 to 27 s each on 8 vCPUs (AMD EPYC).", "RPBE single point of a molecule in our DFT code, with a search for lower electronic states, 2 runs (2 to 11 atoms): 8 to 14 s each on 8 vCPUs (AMD EPYC).", "HSE06-D3(BJ) single point of a molecule in our DFT code, with a search for lower electronic states (11 atoms): 9 s on one H100.", "ωB97M-V single point of a molecule in our DFT code, with a search for lower electronic states (11 atoms): 16 s on one H100.", "HSE06-D3(BJ) single point of a molecule in our DFT code, with a search for lower electronic states (2 atoms): 12 s on 8 vCPUs (AMD EPYC).", "ωB97M-V single point of a molecule in our DFT code, with a search for lower electronic states (2 atoms): 40 s on 8 vCPUs (AMD EPYC 9755).", "rev-vdW-DF2 single point in our DFT code, with a search for lower electronic states (112 atoms): 34 s on 16 vCPUs (AMD EPYC).", "RPBE single point in our DFT code, with a search for lower electronic states (112 atoms): 29 s on 16 vCPUs (AMD EPYC).", "HSE06-D3(BJ) single point in our DFT code, with a search for lower electronic states (112 atoms): 18 s on one H200.", "ωB97M-V single point in our DFT code, with a search for lower electronic states (112 atoms): 29 s on one H200.", "rev-vdW-DF2 single points on 4 structures in our DFT code, with a search for lower electronic states (123 atoms): 307 s on 16 vCPUs (AMD EPYC 9755).", "RPBE single points on 4 structures in our DFT code, with a search for lower electronic states (123 atoms): 216 s on 16 vCPUs (AMD EPYC 9755).", "HSE06-D3(BJ) single points on 4 structures in our DFT code, with a search for lower electronic states (123 atoms): 67 s on one H100.", "ωB97M-V single points on 4 structures in our DFT code, with a search for lower electronic states (123 atoms): 202 s on one H100.", "r²SCAN+rVV10 force constants by finite differences in our DFT code, 5 runs (112 to 123 atoms): 118 to 1,372 s each on 16 vCPUs (AMD EPYC, AMD EPYC 9755, Intel Xeon 6975P-C).", "r²SCAN+rVV10 force constants by finite differences in our DFT code, 2 runs (2 to 11 atoms): 35 to 452 s each on 8 vCPUs (AMD EPYC 9755)."]}